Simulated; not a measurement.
{"formula": "Ba2LaYSe4", "space_group": "P2/m", "property": "orbital make-up of the electronic states", "method": {"name": "r²SCAN+rVV10, with Löwdin's projections of the states", "program": "our DFT code", "known_error": "In our tests on 61 crystals, our DFT code and VASP agreed within 0.05 eV on a centre and 1 point on a share nine times in ten, but another choice of orbitals often changes a share by 10 to 60% of itself, and typically moves a centre by 0.1 eV, or by 0.3 for an early metal's d and 0.7 for a metal's p."}, "notes": ["Our DFT code projects the states on free atoms' orbitals, made orthogonal by Löwdin's method, and our own script averages over energy, so counts and shares are approximate.", "A shell's centre is the mean energy of the middle 80% of its filled states, over all its element's atoms, and its marks are the means around their 10% and 90% points. Its count includes its share of the bonds, so a formally empty shell has one too.", "Energies are from the Fermi level, and states are counted down to −12 eV, or −17 for Ba 5p, La 5d, Y 4d and Se 4p. A shell may have gaps between its marks, so its centre is a mean and needn't be a level. Weight in a distant band can pull a mark far out, and the centre too.", "Densities of states are of both spins, and are converged to about 5%, except beside narrow peaks and in dips. Those at the Fermi level are averaged over about 0.1 eV, so beside a steep edge they take in its tail.", "The rest of the states lies in shells that aren't named, such as most elements' outer s, or in no orbital, as between the atoms. Most metals' empty p shells aren't projected on, so their neighbours' counts and shares take in part of that weight.", "The empty d shell of Ba is projected on for the shares, and not for the counts.", "The d shells of Ba, La and Y are wide enough to take in part of the neighbours' states, so their weight in the filled states and at the Fermi level can be too high.", "The f shell of La is empty in the free atom, so its count is mixed in from other states, and its weight in the filled states and at the Fermi level depends much on the projection.", "These states are calculated without spin–orbit coupling, which would split Ba 5p and Se 4p."], "structure": {"cell": {"a": 7.53, "b": 4.338, "c": 7.773, "beta": 108.7}, "sites": [["Ba", "1a", 0, 0, 0], ["Ba", "1e", 0.5, 0.5, 0], ["La", "1f", 0, 0.5, 0.5], ["Y", "1g", 0.5, 0, 0.5], ["Se", "2m", 0.251, 0, 0.723], ["Se", "2n", 0.2701, 0.5, 0.2823]], "relaxed_in": "r²SCAN+rVV10", "starting_structure": "a calculated one from the Alexandria database"}, "values": {"filled_shells": {"Ba 5p": {"electrons_per_atom": 6.0, "centre_eV": -14.43, "lower_mark_eV": -15.3, "upper_mark_eV": -13.4}, "La 5d": {"electrons_per_atom": 2.1, "centre_eV": null, "lower_mark_eV": null, "upper_mark_eV": -0.2}, "La 4f": {"electrons_per_atom": 0.2, "centre_eV": -2.89, "lower_mark_eV": -4.5, "upper_mark_eV": -0.1}, "Y 4d": {"electrons_per_atom": 2.0, "centre_eV": null, "lower_mark_eV": null, "upper_mark_eV": -0.2}, "Se 4p": {"electrons_per_atom": 4.9, "centre_eV": -4.22, "lower_mark_eV": -5.2, "upper_mark_eV": -3.5}}, "states_at_the_fermi_level_per_eV_per_atom": 0.4, "mean_states_per_eV_per_atom_in_ranges_from_the_fermi_level": {"−1.5 to 0 eV": 0.17, "−0.3 to 0 eV": 0.38, "0 to 0.3 eV": 0.41, "0 to 1.5 eV": 0.98}, "shares_at_the_fermi_level_percent": {"Ba 5d": 33, "La 5d": 26, "Y 4d": 25, "Se 4p": 7, "La 4f": 4, "the rest": 6}, "states_at_the_fermi_level_per_eV_per_atom_of_its_element": {"Ba 5d": 0.53, "La 5d": 0.84, "La 4f": 0.14, "Y 4d": 0.79, "Se 4p": 0.052}}, "ground_state": {"method": "r²SCAN+rVV10", "program": "our DFT code", "energy_above_hull_meV_per_atom": 28, "magnetic_order": "none"}, "notes_on_the_results": {"notes": ["Part of La 5d lies far down, among the s bands, which pull its lower mark down to −11.0 eV, and can pull its centre too, which comes out at −3.76 eV, so neither is given as a value.", "Part of Y 4d lies far down, among the s bands, which pull its lower mark down to −10.8 eV, and can pull its centre too, which comes out at −3.80 eV, so neither is given as a value.", "Within 1.5 eV of the Fermi level the density of states, per eV and atom and averaged over about 0.1 eV, is highest (3.76) at the upper end of that range. Unaveraged, it is under 0.002, as in a gap or a very light band, from about −3.01 to −1.16 eV."]}, "run_times": {"this_property": ["Our DFT code, r²SCAN+rVV10 single point with density of states, 2 runs (8 atoms, 200 k-points, 1,215-point k-mesh for the density of states): 37 to 41 s each on 16 vCPUs (AMD EPYC).", "Of these, the runs added for the analysis of the shells (methods run: r²SCAN+rVV10) used 11 vCPU-minutes.", "Of these, the runs added for the analysis of the Fermi level (methods run: r²SCAN+rVV10) used 9.9 vCPU-minutes.", "A calculation may also rest on runs that weren't added for it."]}}